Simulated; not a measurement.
{"formula": "Ca2AcSnN", "space_group": "P4/mmm", "property": "optical response and colour of a metal", "method": {"name": "r²SCAN+rVV10", "program": "dft", "known_error": "In our tests on 21 metals, its reflectance near 633 nm missed the measured one by 4 percentage points in the median, but by 19 to 28 in copper, TiN and AuAl₂, and in an earlier test by 38 in VN."}, "notes": ["The spectrum is that of independent particles, without local fields or spin–orbit coupling. The free electrons' damping isn't calculated, but taken as 0.1 eV. The transitions between bands are smeared by 0.1 eV, and their lifetimes, which would smooth peaks and dips, are left out.", "A reflectance is a flat surface's at normal incidence, and the colour is that of its mirror reflection in daylight. They and ε are means over polarisations. The film is free-standing and has that mean ε, and the sunlight is AM1.5G. The sphere is far smaller than the wavelength, and a value for a range is a mean over photon energy."], "caution": "Some of these results are doubtful; see the notes after them.", "structure": {"cell": {"a": 4.954, "c": 5.228}, "sites": [["Ca", "2e", 0, 0.5, 0.5], ["Ac", "1a", 0, 0, 0], ["Sn", "1c", 0.5, 0.5, 0], ["N", "1b", 0, 0, 0.5]], "relaxed_in": "r²SCAN+rVV10", "starting_structure": "a calculated one from the Alexandria database"}, "values": {"unscreened_plasma_energy_of_free_electrons_eV": null, "polarisation_of_plasmon_and_onset": "none, as they are those of the mean ε", "lowest_plasmon_eV": null, "interband_onset_eV": null, "reflectance_percent": {"450 nm": 38, "550 nm": 36, "633 nm": 35, "650 nm": 35}, "permittivity_at_633_nm": {"ε1": 10, "ε2": 7.9}, "interband_ε2": {"0.5 eV": 12, "0.75 eV": 9.8, "1 eV": 8.0, "1.25 eV": 7.5, "1.5 eV": 7.5, "2 eV": 8.0, "3 eV": 13, "5 eV": 5.5}, "colour_CIELAB": {"L*": 67, "a*": -1, "b*": -3, "C*": 3}, "sunlight_absorbed_by_an_opaque_piece_percent": 64, "daylight_through_a_10_nm_film_percent": 40, "width_of_hyperbolic_range_eV": 0.0, "absorption_of_a_small_sphere_in_water_um2_per_um3": {"400 to 700 nm": 9.9, "700 to 1350 nm": 4.6}, "mean_interband_ε2_from_800_to_2500_nm": 8.7}, "ground_state": {"method": "r²SCAN+rVV10", "program": "dft", "energy_above_hull_meV_per_atom": 0, "magnetic_order": "none"}, "notes_on_the_results": {"notes": ["In this method it is a semimetal, whose few free carriers depend on how the Fermi level is smeared. Their plasma energy comes out about 0.9 eV (1.0 across c and 0.4 along c), which is too rough to count as a value, and the plasmon gets none either.", "Up to 8 eV, the mean ε₂ of the transitions between bands has local peaks of 14 at 3.3 eV and 4.3 at 7.8 eV. It is already over 1 at 0.3 eV, the lowest energy that is looked at, so no onset is given.", "At 633 nm, depending on the polarisation, it reflects 34% across c and 36% along c, a contrast of 3 points by the unrounded values.", "The absorption of a small sphere of it in water has no strong, clear peak between 0.5 and 5 eV, but rises to 77 μm² per μm³ by 5 eV. The sphere's plasmon needs ε₁ near −3.5 and a small ε₂.", "From 6.27 eV to 7.17 eV, ε₁ is negative for one polarisation and positive for another, and that is the widest of several such stretches. But to count as hyperbolic it has to be larger in size than ε₂ in both, and no such range is 0.05 eV wide. Within that stretch it comes nearest at 6.83 eV, where ε is −0.88 + 2.9i across c and 1.1 + 3.5i along c.", "The remaining notes are on the crystal's structure and ground state.", "The ground state's bands, in r²SCAN+rVV10, touch or overlap only slightly, and that functional can close a real gap."]}, "run_times": {"this_property": ["r²SCAN+rVV10 single point with independent-particle optics (5 atoms, 432 k-points, 58 empty bands, k·p interpolation between the k-points): 27 min on 4 vCPUs (Intel Xeon)."]}}